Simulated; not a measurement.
{"formula": "SrRuF6", "space_group": "R-3m", "property": "electric field gradients and quadrupole couplings", "method": {"name": "r²SCAN", "program": "dft", "known_error": "In our tests on 74 crystals, none a known magnet or with a U, 83 quadrupole couplings lay typically 10% from the measured ones, but small ones can be far off, and in four salts with nearly degenerate d orbitals Fe's Mössbauer splittings were mostly 1.6 to 3 times too large."}, "notes": ["The gradients are for atoms at rest. Vzz is the tensor's principal value of largest size. A coupling is the size of eQVzz/h, for the isotope's tabulated quadrupole moment Q (Stone, IAEA, INDC(NDS)-0833, 2021).", "The remaining notes are on the crystal's structure and ground state.", "r²SCAN can choose the wrong magnetic order, or give one to a crystal that really has none."], "caution": "The crystal's structure or ground state is in some doubt; see the notes after the results.", "values": {"sites": {"Sr": {"Vzz_1e21_V_per_m2": 3.54, "asymmetry": 0.56, "isotope": "87Sr", "quadrupole_coupling_size_MHz": 26.1, "highest_NQR_line_MHz": 4.24}, "Ru": {"Vzz_1e21_V_per_m2": 25.0, "asymmetry": 0.33, "Vzz_axis": "at right angles to c", "isotope": "101Ru", "quadrupole_coupling_size_MHz": 278, "highest_NQR_line_MHz": 81.6}, "F": {"Vzz_1e21_V_per_m2": 13.2, "asymmetry": 0.02}}}, "structure": {"cell": {"a": 7.235, "c": 7.005}, "sites": [["Sr", "3a", 0, 0, 0], ["Ru", "3b", 0, 0, 0.5], ["F", "18h", 0.1209, 0.8791, 0.6683]], "relaxed_in": "r²SCAN", "starting_structure": "a calculated one from the Alexandria database"}, "ground_state": {"method": "r²SCAN", "program": "dft", "energy_above_hull_meV_per_atom": 0, "magnetic_order": "antiferromagnetic"}, "notes_on_the_results": {"notes": ["By Löwdin's projections, Ru's d orbitals hold 5.87 electrons, and dxy + dx²−y² − (dxz + dyz)/2 − dz² is +0.67, with z along the axis of Vzz. These counts move charge from anions to cations, so they compare only between sites with like neighbours, and to about 0.03 electron. A positive imbalance makes Vzz more positive, but uneven p orbitals, which aren't counted, often outweigh it.", "The gradients are those of the magnetic state, whose order, uneven filling of the orbitals or slight distortion can give a site a gradient or an asymmetry that the structure's symmetry forbids. Where it makes a site's atoms differ, the largest is given. Vzz runs from +12.8 to +13.2 at F. An NQR line leaves out the hyperfine field of that order, which would split it.", "The remaining notes are on the crystal's structure and ground state.", "In its magnetic order, a distortion strains the crystal by up to 2.2% and shifts atoms by up to 0.03 Å, which is averaged out in the structure that is given.", "Without a U, the gap in r²SCAN of a compound with moments on an open d shell can be several times too narrow.", "The ground state leaves out spin–orbit coupling, which is strong on Ru, and can change or remove the moments, and with them the order and any gap."]}, "run_times": {"this_property": ["r²SCAN single point with electric field gradients (16 atoms, 216 k-points, spin-polarised): 30 s on 16 vCPUs (AMD EPYC).", "r²SCAN single point (16 atoms, 216 k-points, spin-polarised): 38 s on 16 vCPUs (AMD EPYC).", "Together these used 18 vCPU-minutes."]}}